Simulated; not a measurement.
{"formula": "HgInAsSe", "space_group": "R3m", "property": "point defect", "of": {"defect": "Mg on In's site"}, "method": {"name": "HSE06 supercell at one k-point, with the atoms held where r²SCAN+rVV10 left them after a search in PBEsol, and corrected for its size", "program": "VASP 6.6.1, with our DFT code for the band gap and the permittivities, and pydefect 0.10.1 for the correction", "known_error": "Only two deep acceptors' levels were checked, which were 0.06 and 0.13 eV deeper than measured; those tests had no host whose gap r²SCAN closes."}, "notes": ["Charges from +1 to −1 were calculated, in a supercell of 48 atoms whose images lie 11.4 Å apart. There, at one mean-value k-point, away from Γ, VASP relaxed nine defect structures with PBEsol, and then, with r²SCAN+rVV10, the best at each charge that the defect held. A relaxation stops, often at its first step in the second functional, once it is predicted to gain under 4 meV more in the first or 8 meV in the second, and that gain is counted. One that runs out of steps may have up to 50 meV left. The size correction (after Kumagai and Oba) uses a static permittivity of 16.0 to 18.5 by axis, from our DFT code's perturbation theory with r²SCAN. That functional gives this crystal next to no gap, so the permittivity is a rough one, from a coarse k-mesh that avoids the points of high symmetry.", "A shallow level's depth isn't the hybrid's own, since the model takes its mass and permittivity from the study in r²SCAN."], "caution": "Some of these results are doubtful; see the notes after them.", "structure": {"cell": {"a": 4.311, "c": 21.274}, "sites": [["Hg", "3a", 0, 0, 0], ["In", "3a", 0, 0, 0.4926], ["As", "3a", 0, 0, 0.1207], ["Se", "3a", 0, 0, 0.6159]], "relaxed_in": "r²SCAN+rVV10", "starting_structure": "a calculated one, made by putting other elements into a structure from the Materials Project or the Crystallography Open Database and relaxing it with the learned potential PET-OMat"}, "values": {"host_band_gap_eV": 0.2, "stable_charges": [0, -1], "transition_levels": [{"charges": "0/-1", "above_valence_band_eV": 0.02, "below_conduction_band_eV": 0.18, "kind": "shallow acceptor"}]}, "ground_state": {"method": "r²SCAN+rVV10", "program": "our DFT code", "energy_above_hull_meV_per_atom": 24, "magnetic_order": "none"}, "notes_on_the_results": {"notes": ["VASP then ran HSE06 on two of the defect's structures and on the perfect cell, with the atoms held. Those are the states that were stable in r²SCAN or might become so, and the hybrid hasn't tested any other charge. The valence-band top is the perfect cell's highest level, moved by r²SCAN's step from its k-point to the true top, and the gap of 0.2 eV is HSE06's by our DFT code. Spin–orbit coupling is left out, and may narrow that gap by up to a few tenths of an eV.", "As the Fermi level rises through the gap, the defect's charge goes from 0 to −1. (0/−1) is shallow: no deeper state of its hole was found, and a hydrogen-like model with a calculated band mass of 0.55 free-electron masses binds it by roughly 0.024 eV. No positive state was found to be stable in the gap.", "Counting from the valence-band top, the study from r²SCAN+rVV10's energies, in the same gap, has (0/−1) shallow, about 0.024 eV from the valence-band top by a hydrogen-like model.", "At a charge of −1, it has 1 Se at 2.51 Å and 3 As at 2.57 Å, where In had 3 As at 2.62 Å and 1 Se at 2.62 Å.", "In HSE06 some of the charge is in a band at a charge of 0, so that state is left out.", "These further numbers aren't settled. A state at a charge of 0 isn't counted, since some of the charge is in a band. If it is counted, then by HSE06's own states, at 0 and −1, (0/−1) lies 0.05 eV above the valence-band top. The energy of so spread a hole depends on the cell. At its one k-point, the perfect crystal's highest filled level lies 0.18 eV below the valence-band top, and the hole gains up to 0.10 eV by exchange with itself.", "With so narrow a gap in r²SCAN the bands are far from parabolic, so the band mass is rough, and so is a shallow level's depth. Only the nearest neighbours are listed, so longer bonds may be left out.", "In r²SCAN+rVV10 the crystal's bands meet or nearly do, so its step to the valence-band top is rough.", "The remaining notes are on the crystal's structure and ground state.", "The ground state's bands, in r²SCAN+rVV10, touch or overlap only slightly, and that functional can close a real gap."]}, "run_times": {"this_property": ["Our DFT code, r²SCAN single point, 2 runs (4 atoms): 4 s (108 k-points) and 31 s (2,048 k-points) on 4 vCPUs (AMD EPYC).", "Our DFT code, r²SCAN single point with band energies, 2 runs (4 atoms, 500 k-points): 13 s (bands at 3 k-points) and 22 s (bands at 213 k-points) on 4 vCPUs (AMD EPYC).", "Our DFT code, r²SCAN single point with band energies (4 atoms, 500 k-points, bands at 663 k-points): 14 s on 16 vCPUs (AMD EPYC).", "Our DFT code, HSE06 single point (4 atoms, 196 k-points): 37 s on 16 vCPUs (AMD EPYC).", "Our DFT code, HSE06 single point with band energies, 2 runs (4 atoms, 196 k-points, bands at 3 k-points): 47 to 57 s each on 16 vCPUs (AMD EPYC).", "Our DFT code, r²SCAN single point with band energies (4 atoms, 196 k-points, bands at 4 k-points): 4 s on 4 vCPUs (AMD EPYC).", "Our DFT code, r²SCAN DFPT permittivity and Born charges with their ground state (4 atoms, 64 k-points): 82 s on 4 vCPUs (AMD EPYC).", "Our DFT code, r²SCAN DFPT Γ-point phonons with their ground state (4 atoms, 64 k-points): 3.2 min on 4 vCPUs (AMD EPYC).", "pydefect, finite-size charge corrections, 9 runs: 2 to 3 s each on 4 vCPUs (AMD EPYC), summing to 19 s.", "Its runs, timed or not, include those on the perfect crystal, and the semilocal search for the defect's structures."]}}